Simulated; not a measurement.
{"formula": "SbSI", "space_group": "Pnma", "property": "the band gap as a Kohn–Sham gap plus an explicit derivative discontinuity", "method": {"name": "the GLLB-SC potential, starting from the crystal as relaxed in r²SCAN+rVV10", "program": "GPAW 26.7.0", "run_in": "GLLB-SC", "in_general": "Kuisma and colleagues' potential (2010) models exact exchange, and jumps when an electron is added. It runs self-consistently on the ground state's structure, in any antiferromagnetic order, without spin–orbit coupling. Against measured gaps (Tran and Blaha's list, 2017), at measured cells, ours err by 0.35 eV without bias for 29 common s–p semiconductors. They average 0.8 eV too high for 19 wide-gap insulators, and 0.9 too low for four copper(I) compounds. GPAW gives the levels and the discontinuity, and our own scripts find the band edges. Any check in JDFTx uses pseudopotentials from an atomic solver of our own, since it can't read GPAW's files."}, "values": {"band_gap_in_GLLB-SC_in_eV": 2.78, "excess_of_the_least_direct_gap_over_the_band_gap_in_GLLB-SC_in_eV": 0.1}, "structure": {"cell": {"a": 8.633, "b": 4.087, "c": 10.227}, "sites": [["Sb", "4c", 0.1176, 0.25, 0.1238], ["S", "4c", 0.346, 0.25, 0.4548], ["I", "4c", 0.0088, 0.25, 0.6731]], "relaxed_in": "r²SCAN+rVV10", "starting_structure": "a measured one from the Crystallography Open Database"}, "notes_on_the_results": {"notes": ["Band gap in GLLB-SC, by GPAW, on the structure that r²SCAN+rVV10 gave: 2.78 eV, indirect, from a point near k = (0.5, 0.15, 0) to a point near k = (0.31, 0, 0.43). The least direct gap is 2.88 eV, at a point near k = (0.29, 0.01, 0.41). Here k is in the reciprocal axes of the conventional cell.", "The Kohn–Sham levels lie 1.94 eV apart, and the derivative discontinuity raises the empty ones by 0.83 eV.", "Band gap in r²SCAN+rVV10 itself, by our DFT code in the ground state: 1.88 eV, indirect, from a point near k = (0, 0.2, 0) to a point near k = (0.33, 0, 0.44)."]}, "run_times": {"this_calculation": ["GPAW, GLLB-SC ground state and band-edge search (12 atoms, 36 k-points): 5.1 min on 16 vCPUs (AMD EPYC)."]}}